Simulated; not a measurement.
{"formula": "NaBaB9O15", "space_group": "R3c", "property": "orbital make-up of the electronic states", "method": {"name": "r²SCAN, with Löwdin's projections of the states", "program": "our DFT code", "known_error": "In our tests on 61 crystals, our DFT code and VASP agreed within 0.05 eV on a centre and 1 point on a share nine times in ten, but another choice of orbitals often changes a share by 10 to 60% of itself, and typically moves a centre by 0.1 eV, or by 0.3 for an early metal's d and 0.7 for a metal's p."}, "notes": ["Our DFT code projects the states on free atoms' orbitals, made orthogonal by Löwdin's method, and our own script averages over energy, so counts and shares are approximate.", "A shell's centre is the mean energy of the middle 80% of its filled states, over all its element's atoms, and its marks are the means around their 10% and 90% points. Its count includes its share of the bonds, so a formally empty shell has one too.", "What a shell has below the lowest energy that is counted, as in the 2s bands of N, O and F, is left out, so its count can be short.", "Energies are from the valence-band top, and states are counted down to −12 eV, or −17 for Ba 5p. A shell may have gaps between its marks, so its centre is a mean and needn't be a level. Weight in a distant band can pull a mark far out, and the centre too.", "The shares of the highest filled and the lowest empty state are means over any states that are degenerate with them. Those within 0.3 eV can differ, since a flatter band nearby can outweigh that state.", "The empty d shell of Ba is projected on for the shares, and not for the counts.", "The d shell of Ba is wide enough to take in part of the neighbours' states, so its weight in the filled states can be too high.", "These states are calculated without spin–orbit coupling, which would split Ba 5p.", "The remaining notes are on the crystal's structure and ground state.", "The gap in r²SCAN is typically 20 to 30% too narrow, by our tests."], "caution": "Some of these results are doubtful; see the notes after them.", "values": {"filled_shells": {"Ba 5p": {"electrons_per_atom": 6.0, "centre_eV": -10.0, "lower_mark_eV": -10.1, "upper_mark_eV": -9.2}, "B 2p": {"electrons_per_atom": 1.1, "centre_eV": -4.74, "lower_mark_eV": -7.3, "upper_mark_eV": -2.1}, "O 2p": {"electrons_per_atom": 4.9, "centre_eV": -2.85, "lower_mark_eV": -7.2, "upper_mark_eV": -0.4}}, "shares_within_0.3_eV_of_the_valence_band_top_percent": {"O 2p": 97, "B 2p": 1, "the rest": 2}, "shares_within_0.3_eV_of_the_conduction_band_bottom_percent": {"Ba 5d": 3, "B 2p": 2, "O 2p": 2, "the rest": 92}, "shares_of_the_highest_filled_state_percent": {"O 2p": 98, "B 2p": 1, "the rest": 1}, "shares_of_the_lowest_empty_state_percent": {"Ba 5d": 2, "O 2p": 1, "B 2p": 1, "the rest": 96}}, "structure": {"cell": {"a": 11.117, "c": 17.438}, "sites": [["Na", "6a", 0, 0, -0.0001], ["Ba", "6a", 0, 0, 0.2202], ["B", "18b", 0.0557, 0.453, 0.0477], ["B", "18b", 0.1074, 0.3368, 0.7739], ["B", "18b", 0.1211, 0.3865, 0.1653], ["O", "18b", 0.0107, 0.256, 0.1598], ["O", "18b", 0.0837, 0.4078, 0.389], ["O", "18b", 0.0961, 0.5373, 0.9856], ["O", "18b", 0.1515, 0.4817, 0.1061], ["O", "18b", 0.2083, 0.434, 0.2265]], "relaxed_in": "r²SCAN", "starting_structure": "a calculated one from the Materials Project"}, "ground_state": {"method": "r²SCAN", "program": "our DFT code", "energy_above_hull_meV_per_atom": 0, "magnetic_order": "none"}, "notes_on_the_results": {"notes": ["The highest energy at which Ba 5p holds most of the states is −9.92 eV, and the next band begins 1.25 eV above that.", "The rest of the states lies in shells that aren't named, such as most elements' outer s, or in no orbital, as between the atoms. At the conduction-band bottom it is so large that the named shells are a poor description. Most metals' empty p shells aren't projected on, so their neighbours' counts and shares take in part of that weight."]}, "run_times": {"this_property": ["Our DFT code, r²SCAN single point with density of states, 2 runs (52 atoms, 3×3×3 k-mesh, 7×7×7 k-mesh for the density of states): 99 s to 2.5 min each on 16 vCPUs (AMD EPYC).", "Of these, the runs added for the analysis of the shells (methods run: r²SCAN) used 26 vCPU-minutes.", "Of these, the runs added for the analysis of the band edges (methods run: r²SCAN) used 39 vCPU-minutes.", "A calculation may also rest on runs that weren't added for it."]}}